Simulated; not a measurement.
{"formula": "NaCa3SbO6", "space_group": "R-3c", "property": "refractive index and optical absorption", "method": {"name": "r²SCAN by independent particles, moved to HSE06's gap, without excitons, local fields, phonons or spin–orbit coupling", "program": "dft", "known_error": "In our tests on 54 crystals with direct gaps over 1.2 eV, it missed the refractive index measured below the gap by 3% on average, while Abbe numbers were about a quarter too high, and absorption near the edge was often only half the measured."}, "notes": ["If p, d or f levels of Sb form a band edge, spin–orbit coupling mixes them, which can brighten a weak or forbidden transition, though not one that parity forbids.", "The remaining notes are on the crystal's structure and ground state.", "The gap in r²SCAN is typically 20 to 30% too narrow, by our tests."], "structure": {"cell": {"a": 9.391, "c": 11.206}, "sites": [["Na", "6a", 0, 0, 0.25], ["Ca", "18e", 0.3443, 0, 0.25], ["Sb", "6b", 0, 0, 0], ["O", "36f", 0.0358, 0.1905, 0.3998]], "relaxed_in": "r²SCAN", "starting_structure": "a guess, made by putting other elements into another crystal's structure, and relaxing or resizing it with learned potentials"}, "values": {"refractive_index_at_long_wavelengths": 1.8, "electronic_permittivity": 3.26, "refractive_index_at_589_nm": 1.83, "refractive_index_at_589_nm_by_polarisation": {"across c": 1.84, "along c": 1.82}, "birefringence_at_long_wavelengths": 0.015, "birefringence_at_589_nm": 0.016, "abbe_number": 46, "onset_of_direct_absorption_at_1_per_μm_eV": 5.58, "onset_above_band_gap_eV": 0.44, "onset_of_direct_absorption_at_10_per_μm_eV": 6.23, "direct_absorption_at_589_nm_per_μm": 0, "efficiency_of_an_ideal_solar_cell_0.5_μm_thick_by_direct_absorption_percent": 0.0}, "ground_state": {"method": "r²SCAN", "program": "dft", "energy_above_hull_meV_per_atom": 0, "magnetic_order": "none"}, "notes_on_the_results": {"notes": ["Every transition is moved up by 1.02 eV, which makes the least direct gap 5.39 eV, as in HSE06. The band gap in HSE06 is 5.14 eV, and without phonons nothing is absorbed between the two.", "The transition across r²SCAN's least direct gap, at Γ, is forbidden or nearly so: its Kane energy 2|p|²/m is under 0.01 eV. The first transition at that point whose mean Kane energy is 1 eV or more lies 0.22 eV higher.", "The polarisations' onsets lie close together: their spread, from where one reaches 1 per μm to where all do, is 0.03 eV.", "Up to 12 eV, the mean ε₂, smoothed by 0.1 eV, has peaks of 2.3 at 7.6 eV, 5.2 at 8.5 eV and 5.3 at 10.6 eV.", "The onsets share the error of HSE06's gap. In our tests on crystals other than halides to which it gave 4 to 6 eV, HSE06 missed 14 measured band gaps by 0.4 eV on average, nearly always too narrow, and 28 edges of absorption by as much, either way."]}, "run_times": {"this_property": ["HSE06 single point with band energies (22 atoms, 3×3×3 k-mesh, bands at 4 k-points): 29 s on 16 vCPUs (AMD EPYC).", "r²SCAN single point with independent-particle optics (22 atoms, 54 k-points, 183 bands, k·p interpolation between the k-points): 61 s on 4 vCPUs (AMD EPYC).", "r²SCAN single point with independent-particle optics (22 atoms, 54 k-points, 1 k-point for the optics, 67 empty bands): 18 s on 4 vCPUs (AMD EPYC).", "Together these used 13 vCPU-minutes."]}}